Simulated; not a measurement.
{"formula": "RbLiMoCl6", "space_group": "C2", "property": "effective masses", "method": {"name": "r²SCAN+U+rVV10 without spin–orbit coupling or phonons, as the bare bands' conductivity masses, averaged over each edge's carriers at 300 K", "program": "The DFT code and BoltzTraP2 26.3.1"}, "notes": ["A carrier's mass is the harmonic mean over directions.", "The distance to the next band is the least at one k-point, among the states within 0.1 eV of the edge.", "A density-of-states mass is that of one band with both spins which would hold as many carriers.", "The moments are held in their order, which a real crystal may have lost at 300 K. Another order, even of nearly the same energy, can halve or double a heavy mass.", "Values are capped at 50 mₑ. A heavier mass is only rough, and the interpolation's noise can make it far too light.", "These masses can depend strongly on the U, and with the same U two codes differed by a quarter in one of our tests. Real carriers in such a crystal may hop as small polarons, which are left out.", "Coordinates of k are in the reciprocal axes of the conventional cell.", "The remaining notes are on the crystal's structure and ground state.", "r²SCAN+U+rVV10 can choose the wrong magnetic order, or give one to a crystal that really has none.", "With a U, an order of the d orbitals can distort a crystal far more than it really does."], "caution": "Some of these results are doubtful; see the notes after them.", "values": {"electron_mass_mₑ": 29, "electron_masses_by_direction_mₑ": {"at 7° from [101]": 12, "along [10−1]": "over 50", "along b": "over 50"}, "electron_density_of_states_mass_mₑ": 9.7, "effective_density_of_conduction_states_at_300_K_per_cm3": 7.5e+20, "conduction_bottom_at": "zone-boundary point k = (0, 1, 0)", "distance_to_the_next_conduction_band_of_its_spin_eV": 2.2, "distance_to_the_conduction_bottom_of_the_other_spin_eV": 1.18, "hole_mass_mₑ": 5.2, "hole_masses_by_direction_mₑ": {"at 20° from [10−1]": 4.1, "at 14° from [101]": 5.9, "along b": 6.0}, "hole_density_of_states_mass_mₑ": 3.0, "effective_density_of_valence_states_at_300_K_per_cm3": 1.3e+20, "valence_top_at": "zone-boundary point k = (0, 1, 0)", "distance_to_the_next_valence_band_of_its_spin_eV": 0.1, "distance_to_the_valence_top_of_the_other_spin_eV": 0.72}, "structure": {"cell": {"a": 6.454, "b": 10.971, "c": 7.22, "beta": 91.02}, "sites": [["Rb", "2a", 0, 0, 0], ["Li", "2b", 0, 0.6756, 0.5], ["Mo", "2b", 0, 0.333, 0.5], ["Cl", "4c", 0.1355, 0.4959, 0.6891], ["Cl", "4c", 0.1741, 0.1905, 0.6931], ["Cl", "4c", 0.1968, 0.8229, 0.6952]], "relaxed_in": "r²SCAN+U+rVV10 (U = 2.7 eV on Mo)", "starting_structure": "a calculated one from the Alexandria database"}, "ground_state": {"method": "r²SCAN+U+rVV10", "program": "dft", "energy_above_hull_meV_per_atom": 49, "magnetic_order": "ferromagnetic", "kind_of_order_is_decided_in_this_method": false}, "notes_on_the_results": {"notes": ["Electrons, whose edge lies at the zone-boundary point k = (0, 1, 0): 12.5 mₑ at 7° from [101], 71 along [10−1] and 94 along b, with a harmonic mean of 28.6. Their density-of-states mass, that of one band with both spins which would hold as many carriers as all their valleys do, is 9.66 mₑ. At the edge's own wavevector, the next band of its spin lies 2.39 eV higher. Among the states within 0.1 eV of the edge, that vertical distance falls to about 2.20 eV. The other spin's edge lies about 1.18 eV higher.", "The remaining notes are on the crystal's structure and ground state.", "The crystal's relaxation began in space group P312 with 9 atoms in the primitive cell, and didn't keep that symmetry.", "The magnetic order is undecided, since the lowest states are too close to rank with confidence.", "The gap depends on the order: in r²SCAN+U+rVV10 and on the same k-points, another state, with opposed spins and no net moment, has a gap that is 0.08 eV wider.", "The gap in r²SCAN+U+rVV10 may be too narrow, but a U on Mo or W can also open a gap in a crystal that is really a metal."], "on_the_method": {"known_error": "We have no test on magnets or on bands as narrow as its electrons' and holes', whose masses depend strongly on the functional and the U, and whose real carriers often hop as small polarons."}}, "run_times": {"this_property": ["r²SCAN+U+rVV10 single point with band energies, 4 runs (9 atoms, 192 k-points, spin-polarised): from 23 s (bands at 72 k-points) to 62 s (bands at 320 k-points) on 16 vCPUs, summing to 2.9 min.", "BoltzTraP2, band interpolation and Boltzmann transport (9 atoms, 3 bands, 335 irreducible k-points): 3 s on 4 vCPUs (AMD EPYC).", "Together these used 47 vCPU-minutes."]}}